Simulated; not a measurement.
{"title": "Dissociative adsorption, on bare Rh(111): O₂ dissociates at its O–O bond", "sort": "dissociative adsorption", "process": "Steps of this sort occur in chemical vapour and atomic layer deposition. These molecules and this surface are one of many combinations that were calculated for comparison, and need not be a working process.", "equation": "O₂ → O* + O*", "notation": "A star marks what is bound to the surface.", "surface": "bare Rh(111)", "molecules": ["O₂, oxygen"], "series": [{"series": "on several surfaces: O₂ dissociates at its O–O bond", "what_changes": "the surface", "here": "bare Rh(111)"}], "method": {"slab": "The slab was cut from the bulk crystal, with 4 atomic layers. The lowest 2 are held at the bulk's places. The cell has r²SCAN+rVV10's own lattice constants. For this record DFT relaxed all but the 32 held atoms of the slab's 64 (Rh₆₄), in a periodic cell of 10.71 by 10.71 Å at 120° (0.99 nm²) that is 20 Å high.", "dft": "Plane-wave PAW DFT in our DFT code, with a cutoff of 540 eV (around which the plane waves fade out), a 3×3 mesh of k-points centred on Γ, Gaussian smearing of 0.2 eV and a dipole correction. Each gas is one molecule in a box, at the same cutoff. Structures were converged on r²SCAN+rVV10's own forces, to 0.03 eV/Å unless a doubt says otherwise, by our optimiser, in which a learned potential only chooses the next point. Each energy is then a single point with a search for lower electronic states, magnetic ones included. That search keeps the metal's magnetic order. The values in rev-vdW-DF2 and RPBE are such single points on r²SCAN+rVV10's structures, and not those methods' own minima or saddles. RPBE has no dispersion term, so can put a state that dispersion binds, as it does a large adsorbed molecule, far too high.", "search": "Paths were searched with the potential PET-MAD (PET-MAD-S 1.6, learned from r²SCAN without spin), with D3(BJ) added. From 2 choices of reacting atoms it relaxed 219 poses with the bonds half made, tried to climb from 41 of them to saddles, and drove the bonds from 20 other starts, and found 33 paths, repeats included. The choices were of these sorts: over one Rh atom; with the molecule's O brought to a Rh atom bonded to nine Rh, and its O to a Rh atom bonded to nine Rh. A second learned potential made 155 further searches for saddles and relaxed 200 poses of the adsorbed gas. 7 of the lowest paths were then tried in DFT. The record gives one that runs downhill from the gas if there is one, and otherwise the lowest, preferring those without side reactions. Each saddle has a negative curvature in DFT, and was followed down on both sides. A lower path, or another reaction altogether, may exist. Any barrier between the gas and the path's start wasn't searched for in DFT.", "zero_point_terms": "They are harmonic, from the vibrations of 4 atoms at and around the reacting bonds, with all the others held. Each is for r²SCAN+rVV10's own states, and needn't suit a method whose value is between others.", "warnings": "The optimiser's points go through the program's interface for dynamics, which can warn of a trajectory's energy whenever the search jumps to an unrelated structure. A real change of electronic state at a given structure shows against its single point, and is then listed as a doubt."}, "known_errors": ["This sort of step missed our check against measurements. Against 10 barriers from the gas to the dissociation of H₂, CH₄ and NH₃ on elemental metals, derived from experiments, r²SCAN+rVV10 was off by 0.34 eV on average (55% of their mean size), and too low in 9. Of 24 differences over 0.3 eV between those cases, r²SCAN+rVV10 had the right sign in 24, and was off by 0.26 eV (35%) on average. Most of the references are for a rigid face, where ours relaxes. That of H₂ on Ru is on the way in from the gas, where ours is a later saddle. No precursor was checked.", "In 97 random steps of this kind, searched with one potential, a second search with twice the tries found a path more than 0.1 eV lower, or one with no barrier, in 16, where barriers averaged 0.9 eV. Three slower ones hadn't ended, and neither search can find a mechanism that wasn't among its routes.", "On our structures, mostly of non-metals, VASP's single points repeated 133 of r²SCAN+rVV10's barriers to 0.008 eV on average (1% of their mean size), and 159 reaction energies to 0.012 eV (1%). A finer k-mesh moved such values by under 0.01 eV on average (under 1%), and by 0.17 eV at most.", "Energies are electronic ones, extrapolated to no smearing, with no zero-point, thermal or entropy terms and no spin–orbit coupling. They hold for this slab and coverage, and the slab's size wasn't varied for this case."], "doubts": ["Some of these results are doubtful; see the notes after them."], "reacting_bonds": {"site_and_mechanism": "with the molecule's O brought to a Rh atom bonded to nine Rh, and its O to a Rh atom bonded to nine Rh", "bonds_to_break": ["O65–O66"], "pairs_that_the_search_drew_together": ["O65–Rh55", "O66–Rh56"]}, "outcome": "One saddle was found on the path.", "values": [{"quantity": "barrier", "definition": "The energy of the saddle less that of the path's start.", "eV": {"r²SCAN+rVV10": 0.19, "rev-vdW-DF2": 0.09, "RPBE": 0.12}, "agreement": "The slab's 2 methods with dispersion span 0.10 eV, or 53% of r²SCAN+rVV10's value.", "zero_point_term_to_add_eV": {"r²SCAN+rVV10": -0.04}}, {"quantity": "saddle's energy from the gas", "definition": "The energy of the saddle less that of the reactants apart. It's negative where the saddle lies below the gas's level.", "eV": {"r²SCAN+rVV10": -1.47, "rev-vdW-DF2": -1.59, "RPBE": -0.77}, "agreement": "The slab's 2 methods with dispersion agree on the sign, and span 0.12 eV, or 8% of r²SCAN+rVV10's value. RPBE, without dispersion, has the same sign as r²SCAN+rVV10.", "zero_point_term_to_add_eV": {"r²SCAN+rVV10": 0.01}}, {"quantity": "reverse barrier", "definition": "The energy of the saddle less that of the path's end.", "eV": {"r²SCAN+rVV10": 2.99, "rev-vdW-DF2": 2.73, "RPBE": 2.59}, "agreement": "The slab's 2 methods with dispersion span 0.26 eV, or 9% of r²SCAN+rVV10's value.", "zero_point_term_to_add_eV": {"r²SCAN+rVV10": -0.04}}, {"quantity": "adsorption energy", "definition": "The energy of the path's start less that of the reactants apart. It's negative where the gas binds, before it reacts. Only places near the reacting sites were searched.", "eV": {"r²SCAN+rVV10": -1.66, "rev-vdW-DF2": -1.68, "RPBE": -0.88}, "agreement": "The slab's 2 methods with dispersion agree on the sign, and span 0.02 eV, or 1% of r²SCAN+rVV10's value. RPBE, without dispersion, has the same sign as r²SCAN+rVV10.", "zero_point_term_to_add_eV": {"r²SCAN+rVV10": 0.04}}, {"quantity": "reaction energy", "definition": "The energy of the path's end less that of the reactants apart. It's negative where the step releases energy. The product is the minimum in which this path ends, and may not be the lowest.", "eV": {"r²SCAN+rVV10": -4.45, "rev-vdW-DF2": -4.32, "RPBE": -3.36}, "agreement": "The slab's 2 methods with dispersion agree on the sign, and span 0.13 eV, or 3% of r²SCAN+rVV10's value. RPBE, without dispersion, has the same sign as r²SCAN+rVV10.", "zero_point_term_to_add_eV": {"r²SCAN+rVV10": 0.05}}], "rate_constants": {"about": "log₁₀ of rates in s⁻¹ over one saddle at one site, by harmonic transition-state theory. Each takes its method's energies, and r²SCAN+rVV10's quantum vibrations of the atoms that the zero-point terms cover, with those under 50 cm⁻¹ raised to that. The spread is that of the methods with dispersion. It isn't the whole error, since tunnelling, other paths, anharmonic motion and the other atoms' entropy are left out. None is given where a barrier is too low for the theory, or from a molecule that the method binds by under 3kT. They haven't been checked against measurements, and aren't rates of growth or etching.", "tables": [{"of": "From the path's start over the saddle. The molecule can desorb instead, so this doesn't rank gases by how readily they react.", "rates": [{"celsius": 100, "log10_per_second": {"r²SCAN+rVV10": 10.8, "rev-vdW-DF2": null, "RPBE": 11.8}}, {"celsius": 200, "log10_per_second": {"r²SCAN+rVV10": 11.3, "rev-vdW-DF2": null, "RPBE": null}}, {"celsius": 300, "log10_per_second": {"r²SCAN+rVV10": 11.6, "rev-vdW-DF2": null, "RPBE": null}}, {"celsius": 400, "log10_per_second": {"r²SCAN+rVV10": 11.9, "rev-vdW-DF2": null, "RPBE": null}}]}, {"of": "Backwards from the path's end over the saddle.", "rates": [{"celsius": 100, "log10_per_second": {"r²SCAN+rVV10": -26.5, "rev-vdW-DF2": -23.0, "RPBE": -21.2}, "spread_in_decades": 3.5}, {"celsius": 200, "log10_per_second": {"r²SCAN+rVV10": -18.0, "rev-vdW-DF2": -15.2, "RPBE": -13.8}, "spread_in_decades": 2.8}, {"celsius": 300, "log10_per_second": {"r²SCAN+rVV10": -12.5, "rev-vdW-DF2": -10.2, "RPBE": -9.0}, "spread_in_decades": 2.3}, {"celsius": 400, "log10_per_second": {"r²SCAN+rVV10": -8.6, "rev-vdW-DF2": -6.6, "RPBE": -5.6}, "spread_in_decades": 2.0}]}]}, "notes": ["A separate search over sites and conformers found no product of this equation alone that lies more than 0.05 eV below this path's.", "In rev-vdW-DF2 the atoms' moments differ much from r²SCAN+rVV10's in the surface before the step, the path's start, the saddle and the path's end.", "In RPBE the atoms' moments differ much from r²SCAN+rVV10's in the surface before the step, the path's start, the saddle and the path's end."], "states": {"about": "All of these are r²SCAN+rVV10's, unless a key names another method. An atom's number is its place in the cell, and a bonded neighbour is any atom within about 1.3 times the sum of the covalent radii, which at a saddle can be a mere contact. Energies count from the surface before the step, with any arriving gas far away. An imaginary wavenumber is from DFT's curvature along a direction that the optimiser's model gave, so its size is a lower limit. Stiff vibrations are the harmonic ones above 1300 cm⁻¹, of the atoms around the reacting bonds alone. Atoms' moments are Hirshfeld's. Where a molecule has no bound empty level, its LUMO is a state of its box. A d band's centre is taken from 10 eV below the Fermi level to 5 eV above. The dipole is the whole cell's, and is positive where its positive end is on top.", "in_order": [{"state": "the surface before the step", "is": "a minimum", "bonded_neighbours_Å": {"Rh55": "9 Rh at 2.66 to 2.68", "Rh56": "9 Rh at 2.66 to 2.68"}, "bader_charges_e": {"Rh55": -0.05, "Rh56": -0.05}, "moments_muB": {"cell": 0.5, "Rh55": -0.46, "Rh56": -0.46}, "work_function_eV": 5.22, "d_band_centres_from_the_fermi_level_eV": {"Rh55": -1.95, "Rh56": -1.95}, "cell's_moment_by_method_muB": {"r²SCAN+rVV10": 0.5, "rev-vdW-DF2": 0.0, "RPBE": 0.0}, "dipole_e_Å": 0.01}, {"state": "the arriving gas", "is": "a molecule of O₂", "lengths_Å": {"O65–O66": 1.21}, "stiff_vibrations_per_cm": [1627], "bonded_neighbours_Å": {"O65": "O66 1.21", "O66": "O65 1.21"}, "bader_charges_e": {"O65": 0.0, "O66": 0.0}, "moments_muB": {"molecule": 2.0, "O65": 1.0, "O66": 1.0}, "homo_lumo_gap_eV": {"r²SCAN+rVV10": 3.44}}, {"state": "the path's start", "is": "a minimum", "energy_eV": -1.66, "lengths_Å": {"O65–O66": 1.41, "O65–Rh55": 2.09, "O66–Rh56": 1.96}, "bonded_neighbours_Å": {"Rh55": "O65 2.09, 9 Rh at 2.65 to 2.72", "Rh56": "O66 1.96, 9 Rh at 2.66 to 2.77", "O65": "O66 1.41, Rh51 2.09, Rh55 2.09", "O66": "O65 1.41, Rh56 1.96"}, "bader_charges_e": {"Rh55": 0.15, "Rh56": 0.23, "O65": -0.41, "O66": -0.36, "sum over the atoms from the gas": -0.78}, "moments_muB": {"cell": 1.26, "Rh55": -0.16, "Rh56": -0.13, "O65": 0.02, "O66": 0.02}, "work_function_eV": 5.48, "dipole_e_Å": -0.14, "other_bonds_since_the_reactants": "Rh51–O65 formed"}, {"state": "the saddle", "is": "a saddle", "energy_eV": -1.47, "lengths_Å": {"O65–O66": 1.71, "O65–Rh55": 1.99, "O66–Rh56": 1.84}, "imaginary_wavenumber_per_cm": 462, "bonded_neighbours_Å": {"Rh55": "O65 1.99, 9 Rh at 2.66 to 2.73", "Rh56": "O66 1.84, 9 Rh at 2.66 to 2.80", "O65": "Rh55 1.99, Rh51 1.99", "O66": "Rh56 1.84"}, "bader_charges_e": {"Rh55": 0.21, "Rh56": 0.31, "O65": -0.52, "O66": -0.45, "sum over the atoms from the gas": -0.98}, "moments_muB": {"cell": 1.12, "Rh55": -0.13, "Rh56": -0.18, "O65": 0.02, "O66": -0.04}, "work_function_eV": 5.56, "dipole_e_Å": -0.18, "other_bonds_since_the_reactants": "Rh51–O65 formed"}, {"state": "the path's end", "is": "a minimum", "energy_eV": -4.45, "lengths_Å": {"O65–O66": 4.67, "O65–Rh55": 1.98, "O66–Rh56": 1.97}, "bonded_neighbours_Å": {"Rh55": "O65 1.98, 9 Rh at 2.65 to 2.74", "Rh56": "O66 1.97, 9 Rh at 2.67 to 2.72", "O65": "Rh50 1.98, Rh51 1.98, Rh55 1.98", "O66": "Rh56 1.97, Rh57 1.98, Rh53 1.98"}, "bader_charges_e": {"Rh55": 0.2, "Rh56": 0.22, "O65": -0.79, "O66": -0.78, "sum over the atoms from the gas": -1.56}, "moments_muB": {"cell": 1.57, "Rh55": -0.14, "Rh56": -0.16, "O65": 0.0, "O66": 0.0}, "work_function_eV": 5.49, "dipole_e_Å": -0.15, "other_bonds_since_the_reactants": "Rh50–O65, Rh51–O65, Rh53–O66 and Rh57–O66 formed"}]}, "structures": {"about": "Positions in Å of the reacting groups and the atoms that hold them, with the vacuum along +z. The slab is periodic in its plane, so two bonded atoms may be printed a cell apart. The minima and saddles are r²SCAN+rVV10's.", "the path's start": "Rh50 4.02 -0.81 12.48; Rh51 2.69 1.55 12.56; Rh53 2.67 6.21 12.50; Rh55 5.34 1.55 12.56; Rh56 4.02 3.92 12.57; Rh57 5.37 6.21 12.50; O65 4.02 1.81 14.15; O66 4.02 3.20 14.39", "the saddle": "Rh50 4.02 -0.82 12.49; Rh51 2.69 1.54 12.57; Rh53 2.66 6.22 12.50; Rh55 5.35 1.54 12.57; Rh56 4.02 3.92 12.60; Rh57 5.37 6.22 12.50; O65 4.02 1.62 14.05; O66 4.01 3.31 14.33", "the path's end": "Rh50 4.02 -0.80 12.58; Rh51 2.66 1.57 12.57; Rh53 2.66 6.20 12.58; Rh55 5.37 1.57 12.57; Rh56 4.02 3.90 12.57; Rh57 5.38 6.20 12.58; O65 4.02 0.77 13.78; O66 4.02 5.44 13.80"}, "notes_on_the_results": {"doubts": ["In r²SCAN+rVV10 this slab is slightly lower with weak magnetic moments, which are probably an artefact of the functional."]}, "run_times": ["search for the step's paths with the learned potential PET-MAD and D3(BJ) (66 atoms): 996 s on 16 vCPUs (Intel Xeon).", "first guesses at the step's saddles with the learned potential PET-MAD and D3(BJ) (66 atoms): 282 s on 16 vCPUs (AMD EPYC).", "searches for saddles and their ends with a learned potential, and not DFT, 3 runs (66 atoms): 7 to 106 s each on one shared H100.", "turning groups about their bonds, with no energies: 2 s on 4 vCPUs (AMD EPYC).", "relaxations with a learned potential, and not DFT, 2 runs (66 atoms): 7 to 19 s each on one shared H100.", "checks of the proposed structures with the learned potential PET-MAD and D3(BJ), 2 runs (66 atoms): 19 to 59 s each on 8 vCPUs (AMD EPYC, Intel Xeon).", "r²SCAN+rVV10 relaxation in our DFT code, with the learned potential PET-MAD choosing the steps, 10 runs (64 to 66 atoms): 202 to 1,393 s each on 16 vCPUs (AMD EPYC, AMD EPYC 9755, Intel Xeon).", "r²SCAN+rVV10 single point in our DFT code, with a search for lower electronic states, 13 runs (64 to 66 atoms): 334 to 1,919 s each on 16 vCPUs (AMD EPYC, Intel Xeon).", "r²SCAN+rVV10 relaxation of a molecule in our DFT code, with the learned potential PET-MAD choosing the steps (2 atoms): 52 s on 8 vCPUs (AMD EPYC).", "r²SCAN+rVV10 single point of a molecule in our DFT code, with a search for lower electronic states (2 atoms): 26 s on 8 vCPUs (AMD EPYC).", "r²SCAN+rVV10 search for saddles and their ends in our DFT code, with the learned potential PET-MAD choosing the steps (66 atoms): 7,062 s on 16 vCPUs (AMD EPYC).", "search for the lowest product with the learned potential PET-MAD and D3(BJ) (66 atoms): 195 s on 16 vCPUs (AMD EPYC).", "rev-vdW-DF2 single point of a molecule in our DFT code, with a search for lower electronic states (2 atoms): 38 s on 8 vCPUs (AMD EPYC).", "RPBE single point of a molecule in our DFT code, with a search for lower electronic states (2 atoms): 21 s on 8 vCPUs (AMD EPYC).", "rev-vdW-DF2 single point in our DFT code, with a search for lower electronic states (64 atoms): 225 s on 16 vCPUs (AMD EPYC).", "RPBE single point in our DFT code, with a search for lower electronic states (64 atoms): 162 s on 16 vCPUs (AMD EPYC).", "rev-vdW-DF2 single points on 3 structures in our DFT code, with a search for lower electronic states (66 atoms): 1,368 s on 16 vCPUs (Intel Xeon).", "RPBE single points on 3 structures in our DFT code, with a search for lower electronic states (66 atoms): 995 s on 16 vCPUs (Intel Xeon 6975P-C).", "r²SCAN+rVV10 force constants by finite differences in our DFT code, 4 runs (64 to 66 atoms): 1,061 to 3,943 s each on 16 vCPUs (AMD EPYC, Intel Xeon).", "r²SCAN+rVV10 force constants by finite differences in our DFT code (2 atoms): 197 s on 8 vCPUs (Intel Xeon)."]}